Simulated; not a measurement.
{"material": "amorphous SiO₂/largely crystalline HfO₂ with an oxide layer of 75% Dy and 25% Nb", "family": "dipole layers between amorphous silica and largely crystalline hafnia", "design": {"dopant": "Dy", "codopant": "Nb", "share": 25}, "added_cations_1e14_per_cm2": {"Dy": 5.44, "Nb": 1.81}, "method": "Learned potentials made this structure. NEP89 quenched the two films, and PET-MAD relaxed them, and then, with every mass set to 25 u, melted the middle of the stack at 5000 K, held it at 3200 K for 4.5 ps, cooled it to 1400 K in 9 ps and then to 100 K, and relaxed it. r²SCAN in our DFT code at 500 eV (PAW, Γ point, dipole correction) then relaxed it for up to 12 steps, towards 0.12 eV/Å. Atoms tagged 0 stayed where the potentials put them, and those tagged 2 moved as one body. The undoped stacks' and crystalline oxides' values were calculated beforehand in our DFT code, with the same PAW files. A threshold shift is the vacuum step of a blank, which is the same stack with a layer of HfO₂, less this stack's. The learned potential is poor for open 4f shells, so it melted Y in place of Dy, and only the DFT relaxation tells the two apart. There Dy is trivalent, with its 4f electrons held in the core, so their levels are left out of the gap.", "check_against_measurements": "This method missed its check: for six elements, differences between mean shifts were 0.32 V off, where 0.25 was allowed and predicting no change gives 0.44. That supports a large change's direction, and not its size. The other quantities are unchecked. Measured with Dy alone, in other stacks: about −0.25 V from a 1 nm cap, of which an unknown share reached the interface (Van Elshocht et al., Journal of Vacuum Science and Technology B 27, 209, 2009). No measured shift was compared for Nb.", "limits": "There is no silicon channel, gate metal or fixed charge, and the layer was put at the interface by hand. The potentials have no explicit long-range electrostatics. PET-MAD's energies favour large dipoles more than r²SCAN's do, so it probably exaggerates differences between layers. The slab's free faces can set its gap. The melt's height is fixed by an assumed volume for each oxide, which the added thickness mostly repeats.", "note": "This is one small glass. Its step scatters from glass to glass by 0.6 to 1.2 V, depending on the layer, so only the mean of many is a prediction. A state's shares are as our DFT code divides it among the atoms, and another division would give other shares.", "caution": "Some of these results are doubtful; see the notes after them.", "zero_of_the_shifts": "The blank only adds HfO₂ to HfO₂, which should shift nothing, yet its vacuum step lies 0.26 ± 0.05 V from that of the stack with no layer, for an unknown cause. So the zero of these shifts is unsure by about that much, and those from the blank were mostly more negative than the measured ones.", "threshold_shift_of_all_cells_V": {"mean": -0.32, "standard_error": 0.066, "cells": 128, "mean_from_the_stack_with_no_layer": -0.056}, "r2SCAN": {"vacuum_step_hafnia_less_silica_eV": -1.672, "slab_gap_eV": 3.88, "highest_filled_state_shares": {"O": 0.96, "Si": 0.0, "Hf": 0.04, "Dy": 0.0, "Nb": 0.0}, "lowest_empty_state_shares": {"O": 0.33, "Si": 0.0, "Hf": 0.04, "Dy": 0.04, "Nb": 0.59}, "threshold_shift_V": 0.527, "largest_force_left_eV_per_angstrom": 0.099, "dopants": {"Dy": {"effective_coordination_number": 5.43, "oxygen_bond_angstrom": 2.248, "share_of_its_oxygens_on_Si": 0.31, "share_of_its_oxygens_on_Hf": 0.54}, "Nb": {"effective_coordination_number": 4.98, "oxygen_bond_angstrom": 1.95, "share_of_its_oxygens_on_Si": 0.0, "share_of_its_oxygens_on_Hf": 0.67}}, "Si_O_Si_bridges": 45, "oxygens_on_one_Si": 6, "O_O_bonds": 0}, "structure_from_the_learned_potentials": {"cell_angstrom": [10.5, 10.5, 29.0], "elements": "O O O O O O O O O Si O O Si Si O Si Si Si O O O O O O O Si O O O O O Si O O O O O O O O O O Si Si Si O Si O O O Si O O O Si Si O O Si Si Si O Si O Si Si O O Si O Si Si O Hf O O Hf Hf Hf O O Hf Hf O O O O Hf O O O O Hf Hf Hf Hf Hf O O O O Hf Hf O O O Hf O Hf O O O Hf Hf O O Hf O O Hf O Hf O O O Hf Hf O O O O O O Hf O O O O O O O O O O Dy Dy O O O O O O Dy Nb Dy O Dy O O Dy O Nb O O O O", "tags": "0110111011010100010100100010011100100001110011011111110100010000010011112111221212211112112211111122211222221222112122222212122111112212221211111111111111111111111111", "positions_angstrom": [[2.528, 2.356, 7.604], [2.902, 8.02, 10.844], [9.154, 0.365, 10.386], [9.384, 2.866, 5.331], [1.76, 2.138, 12.421], [0.868, 4.323, 11.339], [1.93, 2.757, 17.929], [5.701, 1.542, 7.989], [5.163, 2.098, 10.586], [1.727, 7.917, 9.752], [9.777, 0.232, 5.6], [0.92, 6.638, 10.212], [1.121, 2.605, 8.378], [8.365, 1.643, 10.979], [4.651, 5.591, 5.061], [5.046, 5.304, 8.215], [5.757, 1.38, 6.376], [9.785, 9.576, 9.637], [10.267, 6.33, 7.416], [7.21, 1.634, 12.198], [6.161, 8.542, 7.718], [0.676, 4.146, 8.221], [4.617, 8.892, 12.768], [8.3, 8.687, 6.049], [2.06, 7.514, 8.202], [2.782, 2.344, 5.985], [3.047, 0.025, 11.455], [6.246, 7.569, 5.275], [6.214, 5.723, 7.183], [9.148, 8.299, 10.416], [0.88, 9.313, 9.768], [10.477, 5.598, 10.913], [2.756, 3.814, 5.297], [6.211, 10.37, 5.902], [7.591, 2.343, 9.722], [10.495, 1.789, 7.536], [9.468, 9.701, 8.055], [2.093, 6.323, 5.892], [4.251, 1.66, 5.763], [4.915, 9.223, 9.982], [1.127, 2.122, 9.903], [6.825, 7.484, 10.009], [6.706, 8.83, 6.221], [8.045, 3.649, 5.917], [3.948, 9.175, 11.311], [4.43, 1.565, 13.004], [3.29, 5.213, 5.88], [7.57, 7.012, 12.392], [9.599, 2.498, 11.641], [4.686, 6.67, 9.01], [2.897, 1.004, 12.734], [5.625, 4.047, 9.026], [7.318, 9.461, 11.932], [9.986, 6.262, 12.295], [1.117, 7.121, 6.93], [5.613, 2.289, 12.134], [1.428, 1.684, 5.336], [7.371, 4.934, 5.089], [9.78, 4.975, 8.182], [0.708, 2.73, 11.349], [6.162, 5.963, 5.578], [6.855, 2.518, 5.94], [9.676, 9.382, 6.484], [8.59, 4.231, 7.357], [10.389, 1.69, 5.904], [5.6, 8.014, 9.136], [3.717, 4.89, 7.41], [0.492, 8.458, 6.239], [7.716, 8.13, 11.16], [9.364, 5.196, 9.759], [6.023, 2.499, 9.267], [8.811, 6.543, 13.345], [3.56, 9.022, 23.939], [3.605, 4.083, 18.63], [8.553, 0.179, 18.27], [3.57, 7.709, 16.832], [1.811, 2.621, 23.509], [1.812, 7.87, 23.506], [0.061, 4.158, 18.433], [7.063, 6.581, 23.875], [3.553, 10.212, 16.34], [3.56, 5.206, 22.408], [5.312, 7.869, 23.507], [1.936, 0.043, 18.295], [8.63, 7.944, 18.011], [0.002, 5.396, 20.163], [7.045, 5.514, 20.332], [0.065, 10.456, 22.408], [5.347, 5.274, 18.374], [9.194, 1.959, 14.655], [0.059, 3.772, 23.932], [5.31, 9.336, 22.119], [1.839, 1.484, 19.79], [5.303, 1.485, 19.769], [5.377, 6.691, 19.868], [1.914, 6.38, 16.475], [6.998, 3.764, 17.889], [0.195, 5.219, 16.543], [0.062, 6.582, 23.875], [3.563, 1.332, 23.881], [1.812, 4.085, 22.117], [7.084, 9.311, 18.683], [3.659, 9.392, 18.206], [8.814, 9.34, 22.115], [1.814, 1.359, 21.927], [8.815, 6.611, 21.921], [8.811, 2.619, 23.502], [0.062, 9.024, 23.933], [8.867, 1.579, 19.772], [7.059, 3.77, 23.928], [5.308, 1.357, 21.921], [7.063, 1.33, 23.872], [8.75, 6.7, 19.821], [1.695, 6.852, 19.802], [5.311, 6.608, 21.924], [5.749, 7.783, 17.997], [5.31, 2.62, 23.502], [8.811, 4.089, 22.114], [8.817, 1.36, 21.919], [0.061, 5.205, 22.407], [1.814, 6.608, 21.924], [7.062, 10.454, 22.406], [0.047, 0.235, 20.208], [3.562, 3.773, 23.935], [3.7, 5.211, 16.403], [7.061, 5.206, 22.407], [3.562, 10.455, 22.412], [10.469, 7.915, 20.058], [5.398, 10.432, 18.374], [1.898, 5.284, 18.469], [3.655, 5.403, 20.287], [3.598, 0.176, 20.208], [1.814, 9.334, 22.115], [8.813, 7.872, 23.503], [7.063, 0.209, 20.293], [3.561, 6.581, 23.879], [0.062, 1.331, 23.879], [5.309, 4.087, 22.112], [1.263, 7.71, 17.863], [7.062, 9.022, 23.932], [7.128, 2.682, 19.654], [5.135, 2.771, 18.106], [5.507, 7.577, 15.079], [7.077, 8.014, 20.167], [6.89, 8.947, 13.936], [1.964, 1.122, 16.236], [5.911, 3.68, 12.844], [10.456, 0.377, 16.477], [6.807, 5.409, 16.343], [1.783, 7.35, 14.83], [3.507, 7.877, 19.627], [8.686, 5.191, 18.314], [7.585, 3.38, 14.15], [8.697, 1.17, 16.203], [10.458, 9.399, 18.363], [3.522, 2.692, 20.068], [3.369, 8.766, 14.683], [7.577, 10.296, 15.63], [7.193, 2.654, 16.214], [8.836, 6.355, 16.318], [9.102, 2.675, 17.861], [5.166, 6.482, 16.573], [0.134, 2.724, 19.912], [8.804, 7.727, 14.479], [2.4, 0.294, 14.096], [8.628, 5.225, 14.25]]}, "structure_after_r2SCAN": {"cell_angstrom": [10.5, 10.5, 29.0], "elements": "O O O O O O O O O Si O O Si Si O Si Si Si O O O O O O O Si O O O O O Si O O O O O O O O O O Si Si Si O Si O O O Si O O O Si Si O O Si Si Si O Si O Si Si O O Si O Si Si O Hf O O Hf Hf Hf O O Hf Hf O O O O Hf O O O O Hf Hf Hf Hf Hf O O O O Hf Hf O O O Hf O Hf O O O Hf Hf O O Hf O O Hf O Hf O O O Hf Hf O O O O O O Hf O O O O O O O O O O Dy Dy O O O O O O Dy Nb Dy O Dy O O Dy O Nb O O O O", "tags": "0110111011010100010100100010011100100001110011011111110100010000010011112111221212211112112211111122211222221222112122222212122111112212221211111111111111111111111111", "positions_angstrom": [[2.528, 2.356, 7.604], [2.933, 7.939, 10.825], [9.07, 0.186, 10.407], [9.384, 2.866, 5.331], [1.686, 1.912, 12.417], [0.817, 4.171, 11.421], [1.815, 2.137, 17.704], [5.701, 1.542, 7.989], [5.11, 2.078, 10.572], [1.734, 7.818, 9.762], [9.777, 0.232, 5.6], [1.072, 6.445, 10.203], [1.121, 2.605, 8.378], [8.306, 1.486, 10.979], [4.651, 5.591, 5.061], [5.046, 5.304, 8.215], [5.757, 1.38, 6.376], [9.762, 9.453, 9.625], [10.267, 6.33, 7.416], [7.119, 1.415, 12.162], [6.161, 8.542, 7.718], [0.676, 4.146, 8.221], [4.631, 8.753, 12.692], [8.3, 8.687, 6.049], [2.06, 7.514, 8.202], [2.782, 2.344, 5.985], [3.1, -0.055, 11.307], [6.246, 7.569, 5.275], [6.214, 5.723, 7.183], [9.164, 8.091, 10.274], [0.851, 9.192, 9.834], [10.545, 5.49, 10.913], [2.756, 3.814, 5.297], [6.211, 10.37, 5.902], [7.562, 2.261, 9.747], [10.495, 1.789, 7.536], [9.468, 9.701, 8.055], [2.093, 6.323, 5.892], [4.251, 1.66, 5.763], [5.004, 9.157, 9.972], [1.103, 2.072, 9.889], [6.844, 7.285, 9.881], [6.706, 8.83, 6.221], [8.045, 3.649, 5.917], [3.99, 9.091, 11.238], [4.353, 1.406, 12.979], [3.29, 5.213, 5.88], [7.603, 6.627, 12.19], [9.554, 2.318, 11.637], [4.634, 6.662, 8.988], [2.86, 0.796, 12.654], [5.636, 4.043, 9.027], [7.366, 9.121, 11.888], [10.082, 6.242, 12.262], [1.117, 7.121, 6.93], [5.551, 2.136, 12.13], [1.428, 1.684, 5.336], [7.371, 4.934, 5.089], [9.78, 4.975, 8.182], [0.653, 2.578, 11.363], [6.162, 5.963, 5.578], [6.855, 2.518, 5.94], [9.676, 9.382, 6.484], [8.59, 4.231, 7.357], [10.389, 1.69, 5.904], [5.624, 7.944, 9.099], [3.717, 4.89, 7.41], [0.492, 8.458, 6.239], [7.768, 7.834, 11.052], [9.396, 5.157, 9.773], [6.005, 2.486, 9.277], [8.8, 6.198, 13.213], [3.467, 8.243, 23.666], [3.476, 3.321, 18.448], [8.45, -0.536, 18.037], [3.601, 7.068, 16.583], [1.718, 1.842, 23.236], [1.719, 7.091, 23.233], [0.028, 3.464, 18.159], [6.97, 5.802, 23.602], [3.336, 9.562, 16.148], [3.467, 4.427, 22.135], [5.218, 7.09, 23.234], [1.763, -0.548, 18.059], [8.607, 7.238, 17.791], [-0.053, 4.673, 19.885], [6.926, 4.693, 19.978], [-0.028, 9.678, 22.135], [5.139, 4.556, 18.018], [9.098, 1.492, 14.546], [-0.034, 2.993, 23.659], [5.217, 8.558, 21.846], [1.701, 0.809, 19.582], [5.199, 0.676, 19.503], [5.293, 5.964, 19.559], [1.899, 5.808, 16.219], [6.793, 3.202, 17.825], [0.141, 4.692, 16.364], [-0.031, 5.804, 23.602], [3.47, 0.553, 23.608], [1.719, 3.307, 21.844], [6.982, 8.574, 18.408], [3.399, 8.693, 17.986], [8.721, 8.562, 21.842], [1.72, 0.58, 21.654], [8.722, 5.832, 21.648], [8.718, 1.84, 23.228], [-0.031, 8.245, 23.66], [8.824, 0.868, 19.515], [6.966, 2.991, 23.655], [5.215, 0.579, 21.648], [6.97, 0.552, 23.599], [8.685, 5.97, 19.551], [1.652, 6.15, 19.56], [5.218, 5.83, 21.65], [5.858, 6.93, 17.654], [5.217, 1.841, 23.229], [8.718, 3.31, 21.841], [8.724, 0.582, 21.646], [-0.032, 4.426, 22.134], [1.721, 5.829, 21.65], [6.969, 9.675, 22.133], [-0.057, -0.5, 19.957], [3.468, 2.994, 23.661], [3.606, 4.65, 15.884], [6.967, 4.427, 22.133], [3.468, 9.676, 22.139], [10.394, 7.169, 19.784], [5.247, 9.607, 18.118], [1.879, 4.657, 18.183], [3.578, 4.648, 20.042], [3.472, -0.585, 19.938], [1.721, 8.555, 21.842], [8.72, 7.094, 23.23], [6.93, -0.554, 20.025], [3.468, 5.802, 23.605], [-0.031, 0.552, 23.605], [5.216, 3.308, 21.839], [1.428, 7.21, 17.712], [6.969, 8.243, 23.659], [7.078, 1.921, 19.375], [5.004, 2.031, 17.938], [5.377, 6.964, 14.701], [6.991, 7.249, 19.899], [6.77, 8.512, 13.802], [1.769, 0.503, 16.013], [5.876, 3.475, 12.918], [10.334, -0.41, 16.169], [6.748, 4.702, 15.965], [1.657, 6.883, 14.664], [3.519, 7.136, 19.398], [8.6, 4.445, 18.044], [7.5, 3.042, 14.221], [8.639, 0.568, 16.026], [10.359, 8.713, 18.109], [3.404, 1.94, 19.874], [3.278, 8.253, 14.439], [7.389, 9.791, 15.482], [7.179, 2.074, 16.232], [8.74, 5.729, 16.107], [9.319, 1.846, 17.625], [5.101, 5.818, 16.149], [0.06, 2.052, 19.757], [8.624, 7.262, 14.437], [2.373, -0.098, 13.907], [8.711, 4.78, 13.97]]}, "notes_on_the_results": {"known_limit": "Where our DFT code holds a lanthanide's 4f shell in the core, it uses pslibrary's PAW files with an added f projector. That projector was set by agreement with VASP, so a repeat in VASP isn't wholly independent. "}, "run_times": ["melt and quench of 2 cells with the learned potential PET-MAD, 64 runs (166 atoms): 2,020 to 5,031 s each on 4 vCPUs (AMD EPYC, Intel Xeon).", "r²SCAN relaxation in our DFT code, 128 runs (166 atoms): 117 to 952 s each on 16 vCPUs (AMD EPYC, Intel Xeon).", "HSE06 single point in our DFT code, 4 runs (166 atoms): 514 to 1,185 s each on 16 vCPUs (AMD EPYC, Intel Xeon)."]}